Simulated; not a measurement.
{"formula": "TaNiAs", "space_group": "Pnma", "property": "Seebeck coefficient against doping and temperature", "of": {"carriers": "holes"}, "method": {"name": "Boltzmann equation at a constant relaxation time, on r²SCAN's bands with spin–orbit coupling", "program": "The DFT code and BoltzTraP2 26.3.1", "known_error": "In our tests on six undoped semimetals at 300 K, it had the wrong sign in four, and missed the measured coefficients by 9 to 177 μV/K. In later tests with the DFT code on ScAs and WSi₂, whose bands overlap by over 1 eV, it had the right signs, and missed their small coefficients by up to 7 μV/K. Our only test on a doped crystal whose bands overlap by over 0.1 eV in r²SCAN was Cu₃SbSe₄, which is really a semiconductor, and there it missed measured coefficients by up to 340 μV/K."}, "notes": ["BoltzTraP2 interpolated the bands from 777 k-points that symmetry leaves distinct, and misses further points near the edges by about 5 meV.", "Each mass is that of one parabolic band with as many holes and the same conductivity or Seebeck coefficient. Those are of the holes alone, and count the undoped crystal's own among them.", "The values without an axis are for grains of all orientations side by side.", "While one sign of carrier conducts, the coefficient depends on how the relaxation time changes with energy, and not on its length. The second set of values has scattering in proportion to the density of states, which in doped crystals missed measurements by more, nearly always falling short, and sometimes had the wrong sign. Among undoped semimetals it had the measured sign in CoSi, NbP, NbAs, TaAs and ScAs, but on r²SCAN's bands not in Fe₂VAl.", "Doping only moves the Fermi level in the static crystal's bands, which is crude at 10²¹ per cm³. Phonon drag and polarons are left out, and whether the crystal can be so doped or so heated isn't calculated."], "caution": "Some of these results are doubtful; see the notes after them.", "structure": {"cell": {"a": 6.301, "b": 3.664, "c": 7.289}, "sites": [["Ta", "4c", 0.0151, 0.25, 0.161], ["Ni", "4c", 0.1654, 0.25, 0.5788], ["As", "4c", 0.2937, 0.25, 0.8815]], "relaxed_in": "r²SCAN", "starting_structure": "a calculated one from the Materials Project"}, "values": {"net_doping_per_cm3": [1e+18, 1e+19, 1e+20, 1e+21], "seebeck_coefficient_microvolt_per_K": {"300 K": [32, 33, 43, 45], "600 K": [22, 23, 33, 66], "900 K": [11, 11, 18, 57]}, "seebeck_coefficient_with_scattering_by_density_of_states_microvolt_per_K": {"300 K": [-14, -13, -10, 2], "600 K": [-10, -10, -11, -7], "900 K": [-7, -7, -7, -12]}, "seebeck_coefficient_by_axis_microvolt_per_K": {"a": {"300 K": [24, 25, 34, 43], "600 K": [18, 19, 28, 62], "900 K": [9, 9, 15, 53]}, "b": {"300 K": [17, 18, 28, 39], "600 K": [1, 2, 12, 53], "900 K": [-9, -8, -3, 39]}, "c": {"300 K": [59, 60, 69, 51], "600 K": [47, 48, 59, 80], "900 K": [31, 32, 39, 75]}}, "conductivity_over_relaxation_time_1e18_per_ohm_m_s": {"300 K": [47, 48, 51, 100], "600 K": [62, 62, 64, 94], "900 K": [81, 81, 81, 96]}, "conductivity_over_relaxation_time_by_axis_1e18_per_ohm_m_s": {"a": {"300 K": [55, 55, 59, 110], "600 K": [70, 70, 71, 100], "900 K": [88, 88, 89, 100]}, "b": {"300 K": [45, 45, 48, 82], "600 K": [59, 59, 59, 78], "900 K": [74, 74, 74, 82]}, "c": {"300 K": [41, 42, 48, 110], "600 K": [58, 58, 61, 100], "900 K": [79, 79, 81, 100]}}, "undoped_seebeck_coefficient_microvolt_per_K": {"300 K": 32, "600 K": 22, "900 K": 11}, "undoped_seebeck_coefficient_with_scattering_by_density_of_states_microvolt_per_K": {"300 K": -14, "600 K": -10, "900 K": -7}, "undoped_seebeck_coefficient_by_axis_microvolt_per_K": {"a": {"300 K": 24, "600 K": 18, "900 K": 9}, "b": {"300 K": 17, "600 K": 1, "900 K": -9}, "c": {"300 K": 59, "600 K": 47, "900 K": 31}}, "undoped_conductivity_over_relaxation_time_1e18_per_ohm_m_s": {"300 K": 47, "600 K": 62, "900 K": 81}, "undoped_conductivity_over_relaxation_time_by_axis_1e18_per_ohm_m_s": {"a": {"300 K": 55, "600 K": 70, "900 K": 88}, "b": {"300 K": 45, "600 K": 59, "900 K": 74}, "c": {"300 K": 41, "600 K": 58, "900 K": 79}}, "undoped_carriers_of_each_sign_per_cm3": {"300 K": 1.8e+20, "600 K": 3.1e+20, "900 K": 5.5e+20}, "fermi_level_below_the_valence_band_top_eV": {"300 K": [0.11, 0.11, 0.12, 0.22], "600 K": [0.1, 0.1, 0.11, 0.2], "900 K": [0.09, 0.09, 0.1, 0.17]}, "conductivity_mass_in_electron_masses": {"300 K": [0.23, 0.23, 0.23, 0.31], "600 K": [0.3, 0.3, 0.31, 0.38], "900 K": [0.41, 0.41, 0.41, 0.47]}, "seebeck_mass_in_electron_masses": {"300 K": [1.8, 1.9, 1.9, 2.0], "600 K": [1.9, 2.0, 2.0, 2.0], "900 K": [2.0, 2.0, 2.0, 2.0]}, "highest_power_factor_over_relaxation_time_1e10_W_per_m_K2_s": {"300 K": 22, "600 K": 41, "900 K": 31}, "doping_at_that_power_factor_per_cm3": {"300 K": 7e+20, "600 K": 1e+21, "900 K": 1e+21}, "seebeck_coefficient_at_that_power_factor_microvolt_per_K": {"300 K": 51, "600 K": 66, "900 K": 57}, "overlap_of_these_bands_eV": 0.28}, "ground_state": {"method": "r²SCAN", "program": "dft", "energy_above_hull_meV_per_atom": 36, "magnetic_order": "none"}, "notes_on_the_results": {"notes": ["The undoped crystal's own electrons and holes change the coefficient by 10 μV/K or more up to 10²¹ per cm³ at 300 K, up to 10²¹ at 600 K and up to 10²¹ at 900 K, and the second set's often at heavier doping and lower temperature too. Those values hang on the overlap, and on giving electrons and holes the same relaxation time. r²SCAN can close a real gap. HSE06 gives these bands no gap.", "The bands have an overlap of 0.28 eV, against an overlap of 0.46 eV without spin–orbit coupling. A narrow gap or an overlap can change much with the method, and these results with it.", "Within 0.3 eV of their top, the valence bands have maxima at a point near k = (0, 0.47, 0) (2 valleys), at a point near k = (0.27, 0.33, 0) (4 valleys, 0.06 eV lower), at a point near k = (0, 0.22, 0.5) (2 valleys, 0.07 eV lower), at a point near k = (0, 0.22, 0.5) (2 valleys, 0.09 eV lower) and further off at other points. Here k is in the reciprocal axes of the conventional cell. Valleys with a barrier of under 15 meV between them count as one.", "If the real crystal has a gap, even HSE06 may leave it too narrow or closed, since the structure was relaxed without one, which can move the bonds that set it.", "The undoped values hang on the overlap, and the coefficient above all on the assumption that electrons and holes have the same relaxation time. At 300, 600 and 900 K the two sets disagree even in its sign, so the bands alone don't settle it.", "The highest power factor is sought among the dopings of 10¹⁷ to 10²¹ per cm³ that give the coefficient the carriers' own sign, and leave the Fermi level within 0.5 eV of the overlap. At 600 and 900 K it is still rising at one of those limits. At 300, 600 and 900 K its coefficient is under 100 μV/K in size, so the carriers' own conduction of heat would leave a poor thermoelectric."]}, "run_times": {"this_property": ["r²SCAN+SOC single point with band energies, 7 runs (12 atoms, 320 k-points): from 36 s (bands at 54 k-points) to 60 s (bands at 126 k-points) on 16 vCPUs, summing to 6.2 min.", "BoltzTraP2, band interpolation and Boltzmann transport (12 atoms, 13 bands, 777 irreducible k-points): 46 s on 4 vCPUs (AMD EPYC).", "BoltzTraP2, band interpolation and search for valleys (12 atoms, 13 bands, 777 irreducible k-points): 37 s on 4 vCPUs (AMD EPYC).", "Together these used 1.8 vCPU-hours."]}}